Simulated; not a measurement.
{"material": "amorphous SiO₂/largely crystalline HfO₂ with an oxide layer of 75% Dy and 25% Ba", "family": "dipole layers between amorphous silica and largely crystalline hafnia", "design": {"dopant": "Dy", "codopant": "Ba", "share": 25}, "added_cations_1e14_per_cm2": {"Ba": 1.81, "Dy": 5.44}, "method": "Learned potentials made this structure. NEP89 quenched the two films, and PET-MAD relaxed them, and then, with every mass set to 25 u, melted the middle of the stack at 5000 K, held it at 3200 K for 4.5 ps, cooled it to 1400 K in 9 ps and then to 100 K, and relaxed it. r²SCAN in our DFT code at 500 eV (PAW, Γ point, dipole correction) then relaxed it for up to 12 steps, towards 0.12 eV/Å. Atoms tagged 0 stayed where the potentials put them, and those tagged 2 moved as one body. The undoped stacks' and crystalline oxides' values were calculated beforehand in our DFT code, with the same PAW files. A threshold shift is the vacuum step of a blank, which is the same stack with a layer of HfO₂, less this stack's. The learned potential is poor for open 4f shells, so it melted Y in place of Dy, and only the DFT relaxation tells the two apart. There Dy is trivalent, with its 4f electrons held in the core, so their levels are left out of the gap.", "check_against_measurements": "This method missed its check: for six elements, differences between mean shifts were 0.32 V off, where 0.25 was allowed and predicting no change gives 0.44. That supports a large change's direction, and not its size. The other quantities are unchecked. No measured shift was compared for Ba. Measured with Dy alone, in other stacks: about −0.25 V from a 1 nm cap, of which an unknown share reached the interface (Van Elshocht et al., Journal of Vacuum Science and Technology B 27, 209, 2009).", "limits": "There is no silicon channel, gate metal or fixed charge, and the layer was put at the interface by hand. The potentials have no explicit long-range electrostatics. PET-MAD's energies favour large dipoles more than r²SCAN's do, so it probably exaggerates differences between layers. The slab's free faces can set its gap. The melt's height is fixed by an assumed volume for each oxide, which the added thickness mostly repeats.", "note": "This is one small glass. Its step scatters from glass to glass by 0.6 to 1.2 V, depending on the layer, so only the mean of many is a prediction. A state's shares are as our DFT code divides it among the atoms, and another division would give other shares.", "caution": "Some of these results are doubtful; see the notes after them.", "zero_of_the_shifts": "The blank only adds HfO₂ to HfO₂, which should shift nothing, yet its vacuum step lies 0.26 ± 0.05 V from that of the stack with no layer, for an unknown cause. So the zero of these shifts is unsure by about that much, and those from the blank were mostly more negative than the measured ones.", "threshold_shift_of_all_cells_V": {"mean": -0.667, "standard_error": 0.075, "cells": 128, "mean_from_the_stack_with_no_layer": -0.402}, "r2SCAN": {"vacuum_step_hafnia_less_silica_eV": -0.237, "slab_gap_eV": 3.724, "highest_filled_state_shares": {"Si": 0.0, "O": 0.94, "Hf": 0.02, "Ba": 0.01, "Dy": 0.03}, "lowest_empty_state_shares": {"Si": 0.24, "O": 0.65, "Hf": 0.01, "Ba": 0.01, "Dy": 0.09}, "threshold_shift_V": -1.558, "largest_force_left_eV_per_angstrom": 0.116, "dopants": {"Ba": {"effective_coordination_number": 4.81, "oxygen_bond_angstrom": 2.737, "share_of_its_oxygens_on_Si": 0.58, "share_of_its_oxygens_on_Hf": 0.33}, "Dy": {"effective_coordination_number": 5.23, "oxygen_bond_angstrom": 2.262, "share_of_its_oxygens_on_Si": 0.58, "share_of_its_oxygens_on_Hf": 0.38}}, "Si_O_Si_bridges": 41, "oxygens_on_one_Si": 14, "O_O_bonds": 0}, "structure_from_the_learned_potentials": {"cell_angstrom": [10.5, 10.5, 29.0], "elements": "Si O O Si O O Si O O O O O O O O O O O Si Si O Si O O O O Si Si O O Si O O Si Si O Si O Si Si O O O O Si Si O O O O O O O Si Si O O O Si Si Si O O Si O O O Si O O O Si O O O O Hf O O O O Hf O O O O Hf O O O O O O Hf O Hf O O Hf O O O O Hf Hf Hf Hf Hf O Hf Hf Hf Hf O Hf Hf Hf O Hf O O O O Hf O Hf O O O O O O O O O O Hf O O Hf O Hf O O O Ba Dy Ba Dy Dy O O O O O Dy Dy Dy O O O O O", "tags": "0010011010001101100100001001101110110010011110000110110111001001011101011112112111121122221212222122122211212111212211221112211122121222112221121111111111111111111", "positions_angstrom": [[9.808, 4.388, 5.867], [6.827, 3.411, 7.661], [8.146, 1.894, 11.311], [0.954, 9.727, 6.315], [6.502, 7.398, 5.319], [4.795, 7.403, 9.935], [2.994, 4.49, 9.064], [2.878, 5.903, 8.223], [8.851, 0.167, 9.356], [0.759, 0.532, 5.329], [5.803, 4.938, 5.871], [9.678, 7.114, 7.323], [8.185, 5.815, 11.91], [4.594, 10.12, 10.576], [9.866, 4.404, 7.482], [3.043, 8.47, 8.843], [2.607, 4.149, 12.996], [4.779, 7.23, 7.156], [6.358, 0.833, 6.303], [9.794, 2.218, 11.408], [8.28, 4.0, 5.473], [10.03, 7.358, 5.76], [0.396, 3.266, 5.375], [7.738, 0.859, 7.202], [6.808, 4.573, 9.905], [0.888, 8.255, 5.634], [6.811, 3.658, 6.065], [8.525, 0.314, 10.936], [2.725, 8.434, 11.483], [4.859, 0.7, 7.019], [10.399, 3.911, 8.945], [3.105, 7.55, 14.09], [5.834, 6.132, 17.847], [3.263, 0.778, 7.453], [5.902, 3.452, 9.0], [3.334, 4.697, 10.665], [3.914, 7.117, 8.499], [10.159, 9.804, 7.337], [6.252, 6.964, 16.525], [6.037, 6.415, 6.514], [4.265, 3.652, 8.48], [4.929, 6.609, 12.596], [5.663, 2.023, 9.777], [1.515, 3.921, 8.89], [4.746, 7.424, 13.971], [0.844, 1.93, 6.18], [7.196, 6.24, 7.673], [6.655, 10.052, 5.322], [10.175, 5.834, 5.193], [5.244, 3.653, 12.472], [8.14, 7.11, 9.721], [2.39, 1.992, 6.743], [8.586, 7.826, 13.384], [4.293, 1.21, 10.228], [7.415, 8.677, 5.716], [10.074, 0.552, 11.61], [9.6, 5.001, 9.869], [3.215, 1.044, 9.027], [9.21, 0.554, 7.848], [8.287, 7.394, 8.091], [3.764, 3.576, 12.003], [6.299, 2.237, 5.458], [8.869, 8.301, 5.072], [3.734, 8.743, 10.307], [10.222, 1.77, 7.379], [7.755, 6.669, 16.048], [10.219, 3.168, 12.569], [9.378, 6.405, 13.138], [7.6, 8.695, 7.358], [10.164, 2.587, 9.857], [2.43, 9.941, 6.983], [8.137, 5.493, 10.292], [6.53, 2.559, 19.461], [8.037, 0.806, 14.938], [6.219, 5.434, 20.227], [6.222, 9.005, 23.917], [6.454, 4.066, 18.081], [4.48, 0.405, 18.229], [2.723, 9.008, 23.919], [9.872, 3.528, 16.093], [7.095, 8.128, 19.536], [0.251, 8.541, 17.431], [9.705, 2.155, 18.847], [4.468, 6.602, 21.915], [2.296, 4.318, 16.075], [7.779, 0.207, 18.064], [4.466, 2.604, 23.491], [9.72, 6.566, 23.876], [0.97, 9.327, 22.106], [2.72, 3.753, 23.928], [9.712, 9.472, 16.059], [6.218, 1.311, 23.862], [6.842, 3.494, 16.358], [2.72, 10.442, 22.385], [0.962, 1.356, 21.906], [6.222, 10.442, 22.389], [4.466, 1.352, 21.905], [0.36, 6.834, 16.259], [9.721, 10.446, 22.392], [9.722, 9.01, 23.924], [9.696, 5.44, 20.424], [4.471, 9.325, 22.1], [7.97, 1.355, 21.91], [4.472, 7.858, 23.495], [0.808, 1.225, 19.707], [8.106, 1.263, 19.725], [0.968, 2.604, 23.496], [2.504, 4.157, 18.034], [6.215, 3.753, 23.918], [0.856, 6.346, 19.76], [8.061, 6.447, 19.736], [9.42, 5.386, 16.56], [7.973, 7.858, 23.496], [4.432, 8.335, 19.127], [6.218, 5.193, 22.395], [2.719, 5.194, 22.401], [4.485, 6.393, 19.592], [0.962, 0.005, 18.124], [0.971, 7.86, 23.501], [9.718, 1.314, 23.866], [4.469, 3.61, 18.579], [2.721, 0.17, 20.244], [2.372, 2.48, 19.238], [9.72, 5.196, 22.402], [7.973, 6.604, 21.914], [2.884, 9.526, 18.526], [9.698, 0.086, 20.36], [6.164, 0.22, 20.276], [7.971, 4.078, 22.109], [7.974, 9.327, 22.103], [2.723, 5.436, 20.259], [2.72, 6.565, 23.872], [8.249, 5.052, 18.238], [2.716, 1.311, 23.857], [0.969, 4.08, 22.114], [6.223, 6.562, 23.866], [6.193, 9.54, 18.589], [1.607, 8.112, 19.228], [4.466, 4.075, 22.104], [7.968, 2.607, 23.496], [9.718, 3.755, 23.928], [4.481, 1.783, 19.681], [0.712, 5.029, 18.261], [0.966, 6.607, 21.918], [0.38, 6.628, 12.589], [0.92, 9.761, 13.694], [0.902, 3.391, 14.46], [7.298, 3.156, 13.86], [9.533, 1.309, 16.446], [7.73, 9.246, 15.057], [5.83, 8.624, 13.818], [0.721, 1.359, 14.962], [9.678, 7.379, 18.715], [3.316, 6.039, 17.95], [6.207, 8.595, 16.718], [6.787, 7.799, 11.92], [2.567, 6.592, 16.028], [2.521, 6.362, 12.213], [9.369, 5.343, 14.348], [5.057, 6.636, 15.407], [3.492, 2.054, 11.362], [7.564, 9.71, 11.474], [2.251, 8.693, 16.75]]}, "structure_after_r2SCAN": {"cell_angstrom": [10.5, 10.5, 29.0], "elements": "Si O O Si O O Si O O O O O O O O O O O Si Si O Si O O O O Si Si O O Si O O Si Si O Si O Si Si O O O O Si Si O O O O O O O Si Si O O O Si Si Si O O Si O O O Si O O O Si O O O O Hf O O O O Hf O O O O Hf O O O O O O Hf O Hf O O Hf O O O O Hf Hf Hf Hf Hf O Hf Hf Hf Hf O Hf Hf Hf O Hf O O O O Hf O Hf O O O O O O O O O O Hf O O Hf O Hf O O O Ba Dy Ba Dy Dy O O O O O Dy Dy Dy O O O O O", "tags": "0010011010001101100100001001101110110010011110000110110111001001011101011112112111121122221212222122122211212111212211221112211122121222112221121111111111111111111", "positions_angstrom": [[9.808, 4.388, 5.867], [6.827, 3.411, 7.661], [8.032, 1.819, 11.198], [0.954, 9.727, 6.315], [6.502, 7.398, 5.319], [4.788, 7.438, 9.924], [2.975, 4.48, 9.046], [2.878, 5.903, 8.223], [8.819, 0.082, 9.324], [0.759, 0.532, 5.329], [5.803, 4.938, 5.871], [9.678, 7.114, 7.323], [8.1, 5.786, 11.882], [4.509, 10.125, 10.6], [9.866, 4.404, 7.482], [3.03, 8.466, 8.803], [2.434, 4.151, 12.945], [4.779, 7.23, 7.156], [6.358, 0.833, 6.303], [9.665, 2.16, 11.347], [8.28, 4.0, 5.473], [10.03, 7.358, 5.76], [0.396, 3.266, 5.375], [7.738, 0.859, 7.202], [6.79, 4.562, 9.894], [0.888, 8.255, 5.634], [6.811, 3.658, 6.065], [8.427, 0.231, 10.893], [2.607, 8.397, 11.4], [4.859, 0.7, 7.019], [10.383, 3.883, 8.94], [2.893, 7.503, 13.988], [5.516, 5.986, 17.732], [3.263, 0.778, 7.453], [5.89, 3.439, 9.004], [3.253, 4.701, 10.644], [3.914, 7.117, 8.499], [10.159, 9.804, 7.337], [5.991, 6.794, 16.411], [6.037, 6.415, 6.514], [4.265, 3.652, 8.48], [4.721, 6.56, 12.49], [5.616, 2.009, 9.77], [1.5, 3.892, 8.857], [4.53, 7.355, 13.87], [0.844, 1.93, 6.18], [7.196, 6.24, 7.673], [6.655, 10.052, 5.322], [10.175, 5.834, 5.193], [5.119, 3.661, 12.462], [8.148, 7.089, 9.708], [2.39, 1.992, 6.743], [8.348, 7.745, 13.409], [4.239, 1.218, 10.241], [7.415, 8.677, 5.716], [9.956, 0.506, 11.589], [9.591, 4.974, 9.869], [3.187, 1.041, 9.018], [9.21, 0.554, 7.848], [8.287, 7.394, 8.091], [3.639, 3.594, 12.0], [6.299, 2.237, 5.458], [8.869, 8.301, 5.072], [3.667, 8.746, 10.29], [10.222, 1.77, 7.379], [7.491, 6.444, 15.977], [10.053, 3.151, 12.478], [9.207, 6.368, 13.151], [7.6, 8.695, 7.358], [10.108, 2.544, 9.813], [2.43, 9.941, 6.983], [8.125, 5.476, 10.277], [6.148, 2.352, 19.287], [7.828, 0.742, 14.859], [5.838, 5.252, 20.092], [5.826, 8.829, 23.768], [6.042, 3.873, 17.922], [4.112, 0.239, 18.084], [2.328, 8.832, 23.769], [9.511, 3.384, 15.996], [6.76, 7.951, 19.395], [-0.065, 8.356, 17.284], [9.347, 1.98, 18.715], [4.073, 6.426, 21.765], [1.998, 4.19, 15.98], [7.417, 0.014, 17.919], [4.071, 2.428, 23.341], [9.324, 6.39, 23.726], [0.575, 9.151, 21.956], [2.324, 3.577, 23.779], [9.463, 9.342, 15.9], [5.822, 1.135, 23.712], [6.21, 3.274, 16.191], [2.325, 10.266, 22.236], [0.567, 1.18, 21.756], [5.827, 10.266, 22.239], [4.07, 1.176, 21.756], [0.141, 6.696, 16.121], [9.326, 10.27, 22.242], [9.326, 8.834, 23.774], [9.31, 5.288, 20.268], [4.076, 9.149, 21.95], [7.575, 1.179, 21.76], [4.076, 7.682, 23.346], [0.44, 1.042, 19.58], [7.74, 1.086, 19.568], [0.572, 2.428, 23.346], [2.158, 4.006, 17.941], [5.819, 3.577, 23.769], [0.471, 6.19, 19.624], [7.656, 6.226, 19.572], [9.186, 5.255, 16.57], [7.577, 7.682, 23.347], [4.062, 8.164, 18.98], [5.823, 5.017, 22.245], [2.323, 5.018, 22.252], [4.12, 6.226, 19.466], [0.605, -0.143, 17.961], [0.575, 7.684, 23.351], [9.323, 1.138, 23.717], [4.085, 3.493, 18.555], [2.334, -0.014, 20.098], [1.993, 2.298, 19.088], [9.325, 5.02, 22.252], [7.578, 6.428, 21.764], [2.536, 9.376, 18.375], [9.318, -0.1, 20.202], [5.778, 0.038, 20.132], [7.575, 3.902, 21.959], [7.579, 9.151, 21.954], [2.317, 5.267, 20.098], [2.325, 6.389, 23.722], [7.869, 4.775, 18.111], [2.321, 1.135, 23.707], [0.574, 3.904, 21.964], [5.828, 6.386, 23.717], [5.835, 9.354, 18.467], [1.193, 7.961, 19.057], [4.07, 3.899, 21.954], [7.573, 2.431, 23.346], [9.322, 3.579, 23.778], [4.12, 1.604, 19.557], [0.338, 4.858, 18.116], [0.571, 6.431, 21.768], [0.2, 6.688, 12.61], [0.746, 9.605, 13.743], [0.623, 3.332, 14.408], [7.141, 3.098, 13.863], [9.342, 1.157, 16.368], [7.449, 9.207, 15.013], [5.607, 8.562, 13.725], [0.493, 1.291, 14.897], [9.289, 7.09, 18.428], [2.971, 5.892, 17.824], [5.942, 8.424, 16.596], [6.632, 7.715, 11.879], [2.316, 6.449, 15.887], [2.303, 6.343, 12.139], [9.235, 5.242, 14.295], [4.819, 6.505, 15.267], [3.401, 2.07, 11.336], [7.46, 9.619, 11.409], [1.949, 8.565, 16.59]]}, "notes_on_the_results": {"known_limit": "Where our DFT code holds a lanthanide's 4f shell in the core, it uses pslibrary's PAW files with an added f projector. That projector was set by agreement with VASP, so a repeat in VASP isn't wholly independent. "}, "run_times": ["melt and quench of 2 cells with the learned potential PET-MAD, 64 runs (163 atoms): 2,041 to 4,757 s each on 4 vCPUs (AMD EPYC, Intel Xeon).", "r²SCAN relaxation in our DFT code, 128 runs (163 atoms): 119 to 1,450 s each on 16 vCPUs (AMD EPYC, Intel Xeon).", "HSE06 single point in our DFT code, 4 runs (163 atoms): 458 to 1,595 s each on 16 vCPUs (AMD EPYC, Intel Xeon)."]}